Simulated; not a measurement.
{"formula": "CuWO4", "space_group": "P-1", "property": "surface energy and band edges", "of": {"face": "(1 0 1)", "termination": "O, with O at 1.16 Å beneath it as cut"}, "method": {"name": "r²SCAN on a slab, with HSE06 for the band edges that are marked so", "program": "dft", "known_error": "Magnets with a gap are untested, and on ten faces of other crystals ionisation energies were on average 0.8 eV too low in r²SCAN and 0.4 eV off in HSE06, and up to 1.7 and 1.1 too low."}, "notes": ["The slab was started in the crystal's magnetic order, and no other was tried at the face.", "The band edges are the crystal's own, and leave out the face's states in the gap.", "The moments are sizes, for each element's outermost atoms, however deep those lie. Each is within a sphere whose radius is about 0.4 of its atom's shortest bond, so a change in that bond at the face changes the value by that alone.", "The cut isn't flat, but goes round some atoms.", "The cut breaks 17.6 Cu–O (1.93 to 2.47 Å) bonds per nm², for the two new faces together.", "The slab's atoms weren't shaken in DFT, so any distortion that orders the orbitals at the face may have been missed. In our tests with a U on six faces whose ions have a choice of orbitals, shaking lowered two surface energies, by 12 and 23%.", "The slab is bare and stoichiometric. A learned potential (PET-OMat) chose its cut and starting positions, from which r²SCAN relaxed it, with its middle held. A reconstruction may have been missed.", "The values leave out spin–orbit coupling.", "The remaining notes are on the crystal's structure and ground state.", "r²SCAN can choose the wrong magnetic order, or give one to a crystal that really has none."], "caution": "The crystal's structure or ground state is in some doubt; see the notes after the results.", "values": {"surface_energy_J_per_m2": 0.63, "ionisation_energy_eV": 8.08, "electron_affinity_eV": 6.81, "ionisation_energy_hse06_eV": 9.38, "electron_affinity_hse06_eV": 5.85, "gap_at_face_eV": 0.82, "filled_surface_states_above_valence_top_eV": 0.1, "empty_surface_states_below_conduction_bottom_eV": 0.35, "tensile_surface_stress_averaged_over_directions_N_per_m": 0.4, "outer_atoms_move_out_from_slab_middle_A": {"O": 0.01}, "moment_within_spheres_of_topmost_atoms_μB": {"Cu": 0.63}, "their_moment_within_spheres_in_the_crystal_μB": {"Cu": 0.68}}, "structure": {"cell": {"a": 4.721, "b": 4.873, "c": 5.872, "alpha": 87.89, "beta": 82.12, "gamma": 87.03}, "sites": [["Cu", "2i", 0.0066, 0.2471, 0.3448], ["W", "2i", 0.4779, 0.2551, 0.8278], ["O", "2i", 0.2348, 0.9038, 0.3806], ["O", "2i", 0.249, 0.4298, 0.6492], ["O", "2i", 0.2836, 0.9482, 0.9104], ["O", "2i", 0.2852, 0.4295, 0.1202]], "relaxed_in": "r²SCAN", "starting_structure": "a measured one from the Crystallography Open Database", "slab": {"atoms": 120, "thickness_A": 19.5, "surface_cell": {"a": 4.87, "b": 14.02, "gamma": 90.2}}}, "ground_state": {"method": "r²SCAN", "program": "dft", "energy_above_hull_meV_per_atom": 4, "magnetic_order": "antiferromagnetic"}, "notes_on_the_results": {"notes": ["The remaining notes are on the crystal's structure and ground state.", "Without a U, the gap in r²SCAN of a compound with moments on an open d shell can be several times too narrow."]}, "run_times": {"this_property": ["The learned potential PET-OMat, first guess at the structure, which DFT may not use (24 atoms): 12 s on 4 vCPUs (AMD EPYC).", "The learned potential PET-OMat, screening and relaxations of candidate slabs, 4 runs: from 98 s (at most 96 atoms, 1 face) to 9.5 min (at most 96 atoms, 12 faces) on 16 vCPUs, summing to 22 min.", "r²SCAN relaxation in a fixed cell, 6 runs (spin-polarised, cell with vacuum): from 4.3 min (48 atoms, 8 k-points, 8 steps) to 58 min (120 atoms, 10 k-points, 5 steps) on 16 vCPUs, summing to 2.1 h.", "r²SCAN single point, 11 runs (spin-polarised): from 22 s (24 atoms, 75 k-points) to 9.1 min (120 atoms, 12 k-points, cell with vacuum) on 16 vCPUs, summing to 32 min.", "r²SCAN single point (144 atoms, 16 k-points, spin-polarised, cell with vacuum): 7.0 min on 32 vCPUs (AMD EPYC).", "r²SCAN single point with band energies, 3 runs (spin-polarised): from 15 s (24 atoms, 32 k-points, bands at 1 k-point) to 20 min (120 atoms, 12 k-points, bands at 22 k-points, cell with vacuum) on 16 vCPUs, summing to 25 min.", "r²SCAN single point with band energies (144 atoms, 16 k-points, bands at 20 k-points, spin-polarised, cell with vacuum): 23 min on 32 vCPUs (Intel Xeon).", "HSE06 single point with band energies (24 atoms, 32 k-points, bands at 2 k-points, spin-polarised): 5.8 min on 16 vCPUs (AMD EPYC).", "HSE06 single point (48 atoms, 6 k-points, spin-polarised, cell with vacuum): 35 min on 16 vCPUs (AMD EPYC).", "HSE06 single point (72 atoms, 8 k-points, spin-polarised, cell with vacuum): 71 min on 32 vCPUs (AMD EPYC).", "HSE06 single point, unfinished (96 atoms, 9 k-points, spin-polarised, cell with vacuum): 5.6 h on 32 vCPUs (Intel Xeon).", "Together these used 298 vCPU-hours.", "These runs were for 3 cuts of its faces together."]}}